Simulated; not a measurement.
{"formula": "RbAuF6", "space_group": "R-3", "property": "electric field gradients and quadrupole couplings", "method": {"name": "r²SCAN", "program": "dft", "known_error": "These runs use's own PAW data, which differ from the ground state's."}, "notes": ["The gradients are for atoms at rest. Vzz is the tensor's principal value of largest size. A coupling is the size of eQVzz/h, for the isotope's tabulated quadrupole moment Q (Stone, IAEA, INDC(NDS)-0833, 2021).", "Spin–orbit coupling is left out, which can move the gradients at and beside Au. In our tests it moved some heavy elements' by next to nothing, and Bi's in Bi₂Se₃ by over half.", "The remaining notes are on the crystal's structure and ground state.", "In our tests on compounds of Rh, Ir, Pd, Pt or Au with oxygen or a halogen, the gap in r²SCAN was typically 30 to 50% narrower than HSE06's, which may itself be too wide."], "values": {"sites": {"Rb": {"Vzz_1e21_V_per_m2": 1.01, "asymmetry": 0.0, "isotope": "87Rb", "quadrupole_coupling_size_MHz": 3.25, "highest_NQR_line_MHz": 1.63}, "Au": {"Vzz_1e21_V_per_m2": 0.48, "asymmetry": 0.0, "Vzz_axis": "along c", "isotope": "197Au", "quadrupole_coupling_size_MHz": 6.4, "highest_NQR_line_MHz": 3.2}, "F": {"Vzz_1e21_V_per_m2": 29.2, "asymmetry": 0.05}}}, "structure": {"cell": {"a": 7.623, "c": 7.556}, "sites": [["Rb", "3a", 0, 0, 0], ["Au", "3b", 0, 0, 0.5], ["F", "18f", 0.0558, 0.2234, 0.6505]], "relaxed_in": "r²SCAN", "starting_structure": "a calculated one from the Materials Cloud three-dimensional crystals database, as copied in the data set Massive Atomic Diversity"}, "ground_state": {"method": "r²SCAN", "program": "dft", "energy_above_hull_meV_per_atom": 0, "magnetic_order": "none"}, "notes_on_the_results": {"notes": ["By Löwdin's projections in the DFT code, Au's d orbitals hold 8.22 electrons, and dxy + dx²−y² − (dxz + dyz)/2 − dz² is +0.04, with z along the axis of Vzz. These counts move charge from anions to cations, so they compare only between sites with like neighbours, and to about 0.03 electron. A positive imbalance makes Vzz more positive, but uneven p orbitals, which aren't counted, often outweigh it.", "The gradient at Au is less sure than the known error says. Those of linear gold(I) were 11 to 38% too small, and those of square-planar gold(III) up to 1.9 mm/s off, most of all where the measured one is near zero."]}, "run_times": {"this_property": ["r²SCAN single point with electric field gradients (8 atoms, 320 k-points): 16 s on 4 vCPUs (Intel Xeon).", "r²SCAN single point (8 atoms, 320 k-points): 8 s on 4 vCPUs (AMD EPYC).", "Together these used 96 vCPU-seconds."]}}